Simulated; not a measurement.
{"formula": "Pt5AuZn2", "space_group": "Pbam", "property": "Mössbauer parameters", "of": {"nucleus": "197Au"}, "method": {"name": "r²SCAN", "program": "dft", "known_error": "Those of linear gold(I) were 11 to 38% too small, and those of square-planar gold(III) up to 1.9 mm/s off, most of all where the measured one is near zero."}, "notes": ["Spin–orbit coupling is left out, which can move the gradients at and beside Pt and Au. In our tests it moved some heavy elements' by next to nothing, and Bi's in Bi₂Se₃ by over half."], "values": {"sites": {"Au": {"isomer_shift_mm_per_s": null, "quadrupole_splitting_mm_per_s": -1.34, "Vzz_1e21_V_per_m2": -12.6, "asymmetry": 0.17, "Vzz_axis": "at 42° to its shortest bond (to Pt)"}}}, "structure": {"cell": {"a": 5.52, "b": 11.04, "c": 3.955}, "sites": [["Pt", "2a", 0, 0, 0], ["Pt", "4g", 0.0073, 0.2483, 0], ["Pt", "4h", 0.2461, 0.8721, 0.5], ["Au", "2c", 0, 0.5, 0], ["Zn", "4h", 0.247, 0.1264, 0.5]], "relaxed_in": "r²SCAN", "starting_structure": "a calculated one from the Alexandria database"}, "ground_state": {"method": "r²SCAN", "program": "dft", "energy_above_hull_meV_per_atom": 38, "magnetic_order": "none"}, "notes_on_the_results": {"notes": ["The parameters are for atoms at rest. Velocities are for the γ ray of 77.3 keV. The splitting has the sign of eQVzz, for the ground level's tabulated quadrupole moment Q of +547 mb (Stone, IAEA, INDC(NDS)-0833, 2021).", "At Au the isomer shift comes out as +1.02 mm/s.", "By Löwdin's projections in the DFT code, Au's d orbitals hold 9.67 electrons, and dxy + dx²−y² − (dxz + dyz)/2 − dz² is +0.05, with z along the axis of Vzz. These counts move charge from anions to cations, so they compare only between sites with like neighbours, and to about 0.03 electron. A positive imbalance makes Vzz more positive, but uneven p orbitals, which aren't counted, often outweigh it.", "The isomer shift is against a source in Pt, from the density at the nucleus by a straight line that is fitted to the measured shifts of 12 sites. It misses those by nearly a fifth of their range, so the shift isn't given as a value."]}, "run_times": {"this_property": ["r²SCAN single point with electric field gradients (16 atoms, 800 k-points): 2.5 min on 4 vCPUs (Intel Xeon).", "r²SCAN single point with electric field gradients on a coarser k-mesh as a check (16 atoms, 378 k-points): 68 s on 4 vCPUs (Intel Xeon).", "r²SCAN single point (16 atoms, 378 k-points): 14 s on 16 vCPUs (AMD EPYC).", "Together these used 18 vCPU-minutes."]}}